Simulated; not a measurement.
{"formula": "Sc5Ru6Al", "space_group": "Immm", "property": "plasma frequency and Fermi velocity", "method": {"name": "r²SCAN", "program": "The DFT code and BoltzTraP2 26.3.1", "known_error": "In our tests on 28 metals, its plasma frequencies missed the measured ones by 13% in the median and were mostly too high, most of all in the magnets Fe and FeSn, at 1.7 and 2.6 times the measured."}, "notes": ["BoltzTraP2 interpolated the bands from 9786 irreducible k-points. The sums over the Fermi surface are at 300 K, without spin–orbit coupling. The plasma frequency is Drude's, unscreened. All electrons are taken to have one mean free path λ, which isn't calculated. Correlations that make electrons heavier are left out."], "values": {"plasma_frequency_eV": 4.64, "rms_fermi_velocity_1e5_m_per_s": 4.07, "resistivity_times_mean_free_path_1e-16_ohm_m2": 10.4, "lowest_plasma_frequency_eV": 3.64, "highest_plasma_frequency_eV": 6.05, "resistivity_times_mean_free_path_along_best_axis_1e-16_ohm_m2": 6.77, "resistivity_times_mean_free_path_along_worst_axis_1e-16_ohm_m2": 15.1}, "structure": {"cell": {"a": 4.46, "b": 6.325, "c": 13.412}, "sites": [["Sc", "2a", 0, 0, 0], ["Sc", "4i", 0, 0, 0.3381], ["Sc", "4j", 0.5, 0, 0.1678], ["Ru", "4h", 0, 0.2437, 0.5], ["Ru", "8l", 0, 0.2535, 0.1631], ["Al", "2d", 0.5, 0, 0.5]], "relaxed_in": "r²SCAN", "starting_structure": "a calculated one from the Alexandria database"}, "ground_state": {"method": "r²SCAN", "program": "dft", "energy_above_hull_meV_per_atom": 9, "magnetic_order": "none"}, "notes_on_the_results": {"notes": ["The plasma frequency is 6.05 eV along b, 3.82 along a and 3.64 along c, with a root mean square of 4.64. On their own k-mesh, these sums have 0.78 states per eV and atom at the Fermi level.", "The resistivity times λ is 6.77 × 10⁻¹⁶ Ω m² along b, 13.5 along a and 15.1 along c, with a harmonic mean of 10.4."]}, "run_times": {"this_property": ["r²SCAN single point with band energies, 22 runs (12 atoms, 243 k-points): from 11 s (bands at 77 k-points) to 42 s (bands at 1,088 k-points) on 16 vCPUs (AMD EPYC), summing to 10 min.", "BoltzTraP2, band interpolation and Boltzmann transport, 4 runs (12 atoms, 11 bands): from 5 s (77 irreducible k-points) to 10 s (1,178 irreducible k-points) on 4 vCPUs (AMD EPYC), summing to 27 s.", "BoltzTraP2, band interpolation and Boltzmann transport, 2 runs (12 atoms, 11 bands): 64 s (3,306 irreducible k-points) and 5.2 min (9,786 irreducible k-points) on 32 vCPUs (AMD EPYC).", "Together these used 6.1 vCPU-hours."]}}